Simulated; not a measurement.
{"title": "Ga(CH₃)₃(g) → Ga(CH₃)₂* + CH₃*, at two bonded surface atoms (bare In and bare N) on InN(11-20)", "sort": "dissociative adsorption", "process": "epitaxy on InN from the vapour, or its doping, pretreatment or contamination", "equation": "Ga(CH₃)₃(g) → Ga(CH₃)₂* + CH₃*", "surface": "InN(11-20): the unreconstructed a-plane. It is clean. The site is two bonded surface atoms (In and N), which are bare. In the equation, * marks a group on the surface.", "molecules": ["trimethylgallium"], "series": [{"series": "dissociative adsorption, as the crystal changes (reaction: Ga(CH₃)₃(g) → Ga(CH₃)₂* + CH₃*; face: (11-20); cover of the other sites: none; site: two bonded surface atoms)", "what_changes": "the crystal", "here": "InN, at two bonded surface atoms (bare In and bare N)"}, {"series": "dissociative adsorption, as the face changes (reaction: Ga(CH₃)₃(g) → Ga(CH₃)₂* + CH₃*; crystal: InN; cover of the other sites: none)", "what_changes": "the face", "here": "(11-20), at two bonded surface atoms (bare In and bare N)"}, {"series": "dissociative adsorption, as the reaction changes (crystal: InN; face: (11-20); cover of the other sites: none; at two bonded surface atoms (bare In and bare N))", "what_changes": "the reaction", "here": "Ga(CH₃)₃(g) → Ga(CH₃)₂* + CH₃*"}], "method": {"slab": "The slab has 5 atomic layers, and was built at the bulk's r²SCAN+rVV10 lattice constants. Its lowest layer is held, as is the underside's ending of H. The top's reconstruction and cover were chosen, and weren't tested against others. For this record DFT relaxed all but the 32 held atoms of the slab's 96 (In₄₀N₄₀H₁₆), in a periodic cell of 12.25 by 11.41 Å at 90° (1.40 nm²) that is 25 Å high.", "dft": "Plane-wave PAW DFT in our DFT code, with a cutoff of 510 eV (around which the plane waves fade out), a 2×2 mesh of k-points shifted from Γ by 0.5 and 0.5 of a step, Gaussian smearing of 0.02 eV and a dipole correction. Each gas is one molecule in a box, at the same cutoff. Structures were converged on r²SCAN+rVV10's own forces, to 0.03 eV/Å unless a doubt says otherwise, by our optimiser, in which a learned potential only chooses the next point. Each energy is then a single point with a search for lower electronic states, magnetic ones included. The values in HSE06-D3(BJ), rev-vdW-DF2, RPBE and ωB97M-V are such single points on r²SCAN+rVV10's structures, and not those methods' own minima or saddles. RPBE has no dispersion term, so can put a state that dispersion binds, as it does a large adsorbed molecule, far too high. The values on a finer k-mesh are single points on the same structures. VASP 6.6.1 repeated r²SCAN+rVV10's single points, with its own PAW datasets and a cutoff of 600 eV.", "search": "Paths were searched with the potential PET-MAD (PET-MAD-S 1.6, learned from r²SCAN without spin), with D3(BJ) added. From 2 choices of reacting atoms it relaxed 104 poses with the bonds half made, tried to climb from 16 of them to saddles, and drove the bonds from 10 other starts, and found 16 paths, repeats included. The choices were of these sorts: Ga(CH₃)₂ goes to the In atom and CH₃ to the N atom; Ga(CH₃)₂ goes to the N atom and CH₃ to the In atom. One of the lowest paths was then tried in DFT. Each saddle has a negative curvature in DFT, and was followed down on both sides. A lower path, or another reaction altogether, may exist. Any barrier between the gas and the path's start wasn't searched for in DFT. For the product, DFT also began from a like step's form, with this step's elements put in and relaxed on a learned potential.", "zero_point_terms": "They are harmonic, from the vibrations of 19 atoms at and around the reacting bonds, with all the others held. Each is for r²SCAN+rVV10's own states, and needn't suit a method whose value is between others.", "warnings": "The optimiser's points go through the program's interface for dynamics, which can warn of a trajectory's energy whenever the search jumps to an unrelated structure. A real change of electronic state at a given structure shows against its single point, and is then listed as a doubt."}, "known_errors": ["This sort of step missed our check against measurements. Against 3 measured activation energies of hydrides' and HCl's sticking on Si(001) and Ge(001), with zero-point terms added and the lowest of our mechanisms for each, r²SCAN+rVV10 was off by 0.33 eV on average (98% of their mean size), and too low in each. On the same structures the error was 0.26 eV (77%) in HSE06-D3(BJ), 0.21 eV (62%) in rev-vdW-DF2, 0.19 eV (57%) in RPBE. An apparent activation energy of sticking is only a rough measure of the saddle's energy from the gas.", "In 94 random steps of this kind, a second search with two to four times the tries found a path more than 0.1 eV lower, or one with no barrier, in 6, where barriers averaged 1.0 eV. Six slower ones hadn't ended, and neither search can find a mechanism that wasn't among its routes.", "On our structures, mostly of non-metals, VASP's single points repeated 133 of r²SCAN+rVV10's barriers to 0.008 eV on average (1% of their mean size), and 159 reaction energies to 0.012 eV (1%). A finer k-mesh moved such values by under 0.01 eV on average (under 1%), and by 0.17 eV at most.", "Energies are electronic ones, extrapolated to no smearing, with no zero-point, thermal or entropy terms and no spin–orbit coupling. They hold for this slab and coverage, and the slab's size wasn't varied for this case."], "doubts": ["Some of these results are doubtful; see the notes after them."], "reacting_bonds": {"site_and_mechanism": "Ga(CH₃)₂ goes to the N atom and CH₃ to the In atom", "bonds_to_form": ["Ga97–N7", "C98–In10"], "bonds_to_break": ["Ga97–C98"]}, "outcome": "One saddle was found on the path.", "values": [{"quantity": "barrier", "definition": "The energy of the saddle less that of the adsorbed complex. The path itself starts 0.13 eV above the latter, and no barrier between those two was calculated.", "eV": {"r²SCAN+rVV10": 0.17, "HSE06-D3(BJ)": 0.14, "rev-vdW-DF2": 0.15, "RPBE": 0.07, "ωB97M-V": 0.14, "r²SCAN+rVV10 on a finer k-mesh": 0.17, "r²SCAN+rVV10 in VASP": 0.17}, "agreement": "The slab's 4 methods with dispersion span 0.03 eV, or 18% of r²SCAN+rVV10's value.", "zero_point_term_to_add_eV": {"r²SCAN+rVV10": -0.03}}, {"quantity": "saddle's energy from the gas", "definition": "The energy of the saddle less that of the reactants apart. It's negative where the saddle lies below the gas's level.", "eV": {"r²SCAN+rVV10": -1.82, "HSE06-D3(BJ)": -1.93, "rev-vdW-DF2": -1.36, "RPBE": -0.28, "ωB97M-V": -1.9, "r²SCAN+rVV10 on a finer k-mesh": -1.82, "r²SCAN+rVV10 in VASP": -1.82}, "agreement": "The slab's 4 methods with dispersion agree on the sign, and span 0.57 eV, or 31% of r²SCAN+rVV10's value. RPBE, without dispersion, has the same sign as r²SCAN+rVV10.", "zero_point_term_to_add_eV": {"r²SCAN+rVV10": 0.02}}, {"quantity": "reverse barrier", "definition": "The energy of the saddle less that of the path's end.", "eV": {"r²SCAN+rVV10": 0.37, "HSE06-D3(BJ)": 0.43, "rev-vdW-DF2": 0.5, "RPBE": 0.5, "ωB97M-V": 0.42, "r²SCAN+rVV10 on a finer k-mesh": 0.37, "r²SCAN+rVV10 in VASP": 0.37}, "agreement": "The slab's 4 methods with dispersion span 0.13 eV, or 35% of r²SCAN+rVV10's value.", "zero_point_term_to_add_eV": {"r²SCAN+rVV10": -0.03}}, {"quantity": "adsorption energy", "definition": "The energy of the adsorbed complex less that of the reactants apart. It's negative where the gas binds, before it reacts. Only places near the reacting sites were searched.", "eV": {"r²SCAN+rVV10": -1.99, "HSE06-D3(BJ)": -2.07, "rev-vdW-DF2": -1.51, "RPBE": -0.35, "ωB97M-V": -2.04, "r²SCAN+rVV10 on a finer k-mesh": -1.99, "r²SCAN+rVV10 in VASP": -1.99}, "agreement": "The slab's 4 methods with dispersion agree on the sign, and span 0.56 eV, or 28% of r²SCAN+rVV10's value. RPBE, without dispersion, has the same sign as r²SCAN+rVV10.", "zero_point_term_to_add_eV": {"r²SCAN+rVV10": 0.05}}, {"quantity": "reaction energy", "definition": "The energy of the path's end less that of the reactants apart. It's negative where the step releases energy. The product is the minimum in which this path ends, and may not be the lowest.", "eV": {"r²SCAN+rVV10": -2.19, "HSE06-D3(BJ)": -2.36, "rev-vdW-DF2": -1.86, "RPBE": -0.77, "ωB97M-V": -2.32, "r²SCAN+rVV10 on a finer k-mesh": -2.19, "r²SCAN+rVV10 in VASP": -2.19}, "agreement": "The slab's 4 methods with dispersion agree on the sign, and span 0.50 eV, or 23% of r²SCAN+rVV10's value. RPBE, without dispersion, has the same sign as r²SCAN+rVV10.", "zero_point_term_to_add_eV": {"r²SCAN+rVV10": 0.05}}, {"quantity": "reaction energy to the lowest product found", "definition": "The same equation's energy, to the lowest product found, which DFT relaxed from a form that this or a like step had reached. This case's series take this value. Its route or site, before it relaxed: Ga(CH₃)₂ goes to the In atom and CH₃ to the N atom. In it N7 is bonded to C98, In5, In25 and In10; In10 is bonded to N12, N24, N7 and Ga97; Ga97 is bonded to C102, C106, N8 and In10; C98 is bonded to H100, H101, H99 and N7.", "eV": {"r²SCAN+rVV10": -2.49, "HSE06-D3(BJ)": -2.63, "rev-vdW-DF2": -2.23, "RPBE": -0.95, "r²SCAN+rVV10 on a finer k-mesh": -2.51, "r²SCAN+rVV10 in VASP": -2.5}, "agreement": "The slab's 3 methods with dispersion agree on the sign, and span 0.40 eV, or 16% of r²SCAN+rVV10's value. RPBE, without dispersion, has the same sign as r²SCAN+rVV10."}], "rate_constants": {"about": "log₁₀ of rates in s⁻¹ over one saddle at one site, by harmonic transition-state theory. Each takes its method's energies, and r²SCAN+rVV10's quantum vibrations of the atoms that the zero-point terms cover, with those under 50 cm⁻¹ raised to that. The spread is that of the methods with dispersion. It isn't the whole error, since tunnelling, other paths, anharmonic motion and the other atoms' entropy are left out. None is given where a barrier is too low for the theory, or from a molecule that the method binds by under 3kT. They haven't been checked against measurements, and aren't rates of growth or etching.", "tables": [{"of": "From the adsorbed complex over the saddle. The molecule can desorb instead, so this doesn't rank gases by how readily they react.", "rates": [{"celsius": 400, "log10_per_second": {"r²SCAN+rVV10": 12.0, "HSE06-D3(BJ)": 12.1, "rev-vdW-DF2": 12.1, "RPBE": null, "ωB97M-V": 12.2}, "spread_in_decades": 0.2}, {"celsius": 550, "log10_per_second": {"r²SCAN+rVV10": 12.2, "HSE06-D3(BJ)": null, "rev-vdW-DF2": 12.3, "RPBE": null, "ωB97M-V": null}}, {"celsius": 700, "log10_per_second": {"r²SCAN+rVV10": 12.4, "HSE06-D3(BJ)": null, "rev-vdW-DF2": null, "RPBE": null, "ωB97M-V": null}}]}, {"of": "Backwards from the path's end over the saddle.", "rates": [{"celsius": 400, "log10_per_second": {"r²SCAN+rVV10": 9.5, "HSE06-D3(BJ)": 9.0, "rev-vdW-DF2": 8.5, "RPBE": 8.5, "ωB97M-V": 9.1}, "spread_in_decades": 1.0}, {"celsius": 550, "log10_per_second": {"r²SCAN+rVV10": 9.9, "HSE06-D3(BJ)": 9.6, "rev-vdW-DF2": 9.1, "RPBE": 9.1, "ωB97M-V": 9.6}, "spread_in_decades": 0.8}, {"celsius": 700, "log10_per_second": {"r²SCAN+rVV10": 10.3, "HSE06-D3(BJ)": 10.0, "rev-vdW-DF2": 9.6, "RPBE": 9.6, "ωB97M-V": 10.0}, "spread_in_decades": 0.7}]}]}, "states": {"about": "All of these are r²SCAN+rVV10's, unless a key names another method. An atom's number is its place in the cell, and a bonded neighbour is any atom within about 1.3 times the sum of the covalent radii, which at a saddle can be a mere contact. Energies count from the surface before the step, with any arriving gas far away. An imaginary wavenumber is from DFT's curvature along a direction that the optimiser's model gave, so its size is a lower limit. A slab's gap and edges are those of the whole thin slab at its k-points, surface states and underside included, so they aren't the material's own. Those points omit Γ, so they can overstate even the slab's gap, and serve only to compare states. Where a molecule has no bound empty level, its LUMO is a state of its box. The dipole is the whole cell's, and is positive where its positive end is on top.", "in_order": [{"state": "the surface before the step", "is": "a minimum", "bonded_neighbours_Å": {"N7": "In5 2.06, In10 2.08, In25 2.14", "In10": "N12 2.06, N7 2.08, N24 2.14"}, "bader_charges_e": {"N7": -1.43, "In10": 1.43}, "gap_eV": {"r²SCAN+rVV10": 1.49, "HSE06-D3(BJ)": 2.12}, "band_edges_from_the_vacuum_eV": {"r²SCAN+rVV10": {"highest_filled": -5.57, "lowest_empty": -4.07}, "HSE06-D3(BJ)": {"highest_filled": -5.9, "lowest_empty": -3.78}}, "dipole_e_Å": 0.39}, {"state": "the arriving gas", "is": "a molecule of GaC₃H₉", "lengths_Å": {"Ga97–C98": 1.96}, "bonded_neighbours_Å": {"Ga97": "C102 1.96, C98 1.96, C106 1.96", "C98": "H100 1.09, H101 1.09, H99 1.09, Ga97 1.96"}, "bader_charges_e": {"Ga97": 1.31, "C98": -0.41}, "homo_lumo_gap_eV": {"r²SCAN+rVV10": 5.45, "HSE06-D3(BJ)": 6.18}}, {"state": "the adsorbed complex", "is": "a minimum off the path, the lowest that was found with the gas whole, which may lie at another site", "energy_eV": -1.99, "lengths_Å": {"Ga97–C98": 2.02, "Ga97–N7": 2.03, "H101–In9": 2.27}, "bonded_neighbours_Å": {"N7": "Ga97 2.03, In5 2.10, In10 2.12, In25 2.18", "In9": "N11 2.08, N8 2.09, N23 2.16, C98 2.73", "Ga97": "C106 1.98, C102 2.01, C98 2.02, N7 2.03", "C98": "H100 1.09, H99 1.10, H101 1.10, Ga97 2.02, In9 2.73", "H101": "C98 1.10"}, "bader_charges_e": {"N7": -1.52, "In9": 1.5, "Ga97": 1.4, "C98": -0.45, "H101": -0.05, "sum over the atoms from the gas": -0.06}, "gap_eV": {"r²SCAN+rVV10": 1.49, "HSE06-D3(BJ)": 2.13}, "dipole_e_Å": 0.36, "other_bonds_since_the_reactants": "In9–C98 and In13–C102 formed"}, {"state": "the path's start", "is": "a minimum", "energy_eV": -1.86, "lengths_Å": {"Ga97–N7": 2.03, "C98–In10": 2.91, "Ga97–C98": 2.02}}, {"state": "the saddle", "is": "a saddle", "energy_eV": -1.82, "lengths_Å": {"Ga97–N7": 2.0, "C98–In10": 2.51, "Ga97–C98": 2.14}, "angles_deg": {"C98–Ga97–N7": 100, "Ga97–C98–In10": 76}, "imaginary_wavenumber_per_cm": 53, "bonded_neighbours_Å": {"N7": "Ga97 2.00, In5 2.09, In25 2.12, In10 2.15", "In10": "N12 2.07, N24 2.14, N7 2.15, C98 2.51", "Ga97": "C102 1.98, C106 1.99, C98 2.14, N7 2.00", "C98": "H101 1.09, H100 1.10, H99 1.10, Ga97 2.14, In10 2.51"}, "bader_charges_e": {"N7": -1.57, "In10": 1.54, "Ga97": 1.4, "C98": -0.54, "sum over the atoms from the gas": -0.04}, "gap_eV": {"r²SCAN+rVV10": 1.49, "HSE06-D3(BJ)": 2.14}, "dipole_e_Å": 0.47}, {"state": "the path's end", "is": "a minimum", "energy_eV": -2.19, "lengths_Å": {"Ga97–N7": 1.88, "C98–In10": 2.17, "Ga97–C98": 3.92}, "bonded_neighbours_Å": {"N7": "Ga97 1.88, In5 2.11, In25 2.18, In10 2.30", "In10": "N12 2.10, N24 2.21, N7 2.30, C98 2.17", "Ga97": "N7 1.88, C102 1.96, C106 1.96", "C98": "H101 1.09, H99 1.09, H100 1.09, In10 2.17"}, "bader_charges_e": {"N7": -1.57, "In10": 1.46, "Ga97": 1.36, "C98": -0.39, "sum over the atoms from the gas": 0.15}, "gap_eV": {"r²SCAN+rVV10": 1.27, "HSE06-D3(BJ)": 1.93}, "dipole_e_Å": 0.59}]}, "structures": {"about": "Positions in Å of the reacting groups and the atoms that hold them, with the vacuum along +z. The slab is periodic in its plane, so two bonded atoms may be printed a cell apart. The minima and saddles are r²SCAN+rVV10's.", "the path's start": "In5 5.28 2.96 14.34; N7 5.14 5.04 14.45; In10 7.07 5.90 14.35; N12 7.18 7.94 14.53; N24 8.18 5.04 12.75; In25 4.05 5.76 12.76; Ga97 4.74 5.36 16.42; C98 6.61 5.23 17.15; H99 7.23 6.13 16.97; H100 6.60 5.12 18.24; H101 7.15 4.35 16.77; C102 3.61 3.77 16.84; H103 3.25 3.76 17.87; H104 2.73 3.65 16.20; H105 4.19 2.84 16.74; C106 4.03 7.24 16.54; H107 3.44 7.45 17.44; H108 4.90 7.91 16.64; H109 3.37 7.53 15.71", "the saddle": "In5 5.29 2.95 14.30; N7 5.11 5.03 14.43; In10 7.09 5.87 14.45; N12 7.19 7.94 14.52; N24 8.16 5.04 12.79; In25 4.05 5.77 12.75; Ga97 5.03 5.36 16.40; C98 7.11 5.20 16.87; H99 7.93 5.93 16.78; H100 6.86 5.28 17.94; H101 7.51 4.19 16.73; C102 4.18 3.74 17.15; H103 3.98 3.80 18.22; H104 3.22 3.53 16.66; H105 4.82 2.86 17.03; C106 4.35 7.20 16.73; H107 3.83 7.32 17.69; H108 5.18 7.92 16.76; H109 3.61 7.50 15.97", "the path's end": "In5 5.32 2.97 14.29; N7 5.09 5.05 14.54; In10 7.26 5.80 14.72; N12 7.16 7.89 14.50; N24 8.12 5.06 12.82; In25 4.09 5.77 12.75; Ga97 4.13 5.43 16.11; C98 7.99 4.93 16.56; H99 9.06 5.13 16.64; H100 7.48 5.37 17.42; H101 7.83 3.85 16.54; C102 3.32 3.88 16.99; H103 2.80 4.13 17.91; H104 2.61 3.38 16.31; H105 4.10 3.15 17.24; C106 4.03 7.30 16.68; H107 3.58 7.40 17.67; H108 5.03 7.75 16.73; H109 3.37 7.86 16.00"}, "notes_on_the_results": {"doubts": ["One of the potential's lowest adsorbed complexes reacted as DFT relaxed it, by this step or another, so there may be a way with no barrier, or a deeper well before the saddle."]}, "run_times": ["relaxations with the learned potential PET-MAD and D3(BJ) (96 atoms): 22 s on 8 vCPUs (Intel Xeon).", "search for the step's paths with the learned potential PET-MAD and D3(BJ) (109 atoms): 3,187 s on 16 vCPUs (AMD EPYC).", "r²SCAN+rVV10 relaxation in our DFT code, with the learned potential PET-MAD choosing the steps, 5 runs (96 to 109 atoms): 63 to 336 s each on 16 vCPUs (AMD EPYC, Intel Xeon, Intel Xeon 6975P-C).", "r²SCAN+rVV10 single point in our DFT code, with a search for lower electronic states, 9 runs (96 to 109 atoms): 134 to 472 s each on 16 vCPUs (AMD EPYC, Intel Xeon, Intel Xeon 6975P-C).", "r²SCAN+rVV10 relaxation of a molecule in our DFT code, with the learned potential PET-MAD choosing the steps (13 atoms): 19 s on 8 vCPUs (AMD EPYC).", "r²SCAN+rVV10 single point of a molecule in our DFT code, with a search for lower electronic states, 2 runs (13 atoms): 30 to 37 s each on 8 vCPUs (AMD EPYC).", "r²SCAN+rVV10 search for saddles and their ends in our DFT code, with the learned potential PET-MAD choosing the steps (109 atoms): 535 s on 16 vCPUs (AMD EPYC).", "rev-vdW-DF2 single point in our DFT code, with a search for lower electronic states, 2 runs (96 to 109 atoms): 205 to 225 s each on 16 vCPUs (AMD EPYC 9755, Intel Xeon).", "RPBE single point in our DFT code, with a search for lower electronic states, 2 runs (96 to 109 atoms): 72 to 209 s each on 16 vCPUs (AMD EPYC, Intel Xeon 6975P-C).", "HSE06-D3(BJ) single point in our DFT code, with a search for lower electronic states (109 atoms): 22 s on one H100.", "r²SCAN+rVV10 single point in our DFT code, with a search for lower electronic states (109 atoms): 386 s on 32 vCPUs (AMD EPYC 9755).", "rev-vdW-DF2 single point of a molecule in our DFT code, with a search for lower electronic states (13 atoms): 15 s on 8 vCPUs (AMD EPYC).", "RPBE single point of a molecule in our DFT code, with a search for lower electronic states (13 atoms): 14 s on 8 vCPUs (AMD EPYC).", "HSE06-D3(BJ) single point of a molecule in our DFT code, with a search for lower electronic states (13 atoms): 25 s on 8 vCPUs (AMD EPYC).", "ωB97M-V single point of a molecule in our DFT code, with a search for lower electronic states (13 atoms): 55 s on 8 vCPUs (AMD EPYC).", "HSE06-D3(BJ) single point in our DFT code, with a search for lower electronic states (96 atoms): 626 s on 16 vCPUs (AMD EPYC).", "ωB97M-V single point in our DFT code, with a search for lower electronic states (96 atoms): 2,479 s on 16 vCPUs (AMD EPYC).", "rev-vdW-DF2 single points on 3 structures in our DFT code, with a search for lower electronic states (109 atoms): 290 s on 16 vCPUs (AMD EPYC).", "RPBE single points on 3 structures in our DFT code, with a search for lower electronic states (109 atoms): 379 s on 16 vCPUs (AMD EPYC).", "HSE06-D3(BJ) single points on 3 structures in our DFT code, with a search for lower electronic states (109 atoms): 3,951 s on 16 vCPUs (Intel Xeon).", "ωB97M-V single points on 3 structures in our DFT code, with a search for lower electronic states (109 atoms): 7,816 s on 16 vCPUs (AMD EPYC).", "r²SCAN+rVV10 single points on 3 structures in our DFT code, with a search for lower electronic states (109 atoms): 1,295 s on 32 vCPUs (Intel Xeon).", "r²SCAN+rVV10 force constants by finite differences in our DFT code, 4 runs (96 to 109 atoms): 477 to 3,377 s each on 16 vCPUs (AMD EPYC, Intel Xeon).", "r²SCAN+rVV10 force constants by finite differences in our DFT code (13 atoms): 217 s on 8 vCPUs (AMD EPYC)."]}